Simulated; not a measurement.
{"formula": "ZnGa2SiAs4", "space_group": "I-42m", "property": "large polarons", "method": {"name": "r²SCAN, by Fröhlich's model and Feynman's solution of it, from the band masses, the Born charges and the vibrations at Γ", "program": "dft", "known_error": "In our tests on six simple semiconductors and halides, the electrons' coupling lay within 20% of the value that follows from measurements in five (listed by Devreese, arXiv:cond-mat/0004497) and was half of it in CuCl (whose measured phonon we took from memory), and holes, edges of d or f bands and compounds of Pb, Bi or Po weren't tested."}, "notes": ["Spin–orbit coupling is left out. Where an edge is made of the levels of As, other than s levels, it can change that carrier's mass severalfold, and the other values change with the mass.", "Masses are in electron masses, at the polar phonons' energy from each band edge, and α is the Fröhlich coupling. The model leaves out short-range forces, which can trap a carrier whatever its α.", "Here k is in the reciprocal vectors of the cell that is given.", "The remaining notes are on the crystal's structure and ground state.", "The gap in r²SCAN is typically 20 to 30% too narrow, by our tests."], "caution": "Some of these results are doubtful; see the notes after them.", "structure": {"cell": {"a": 5.638, "c": 11.122}, "sites": [["Zn", "2a", 0, 0, 0], ["Ga", "4d", 0, 0.5, 0.25], ["Si", "2b", 0, 0, 0.5], ["As", "8i", 0.2435, 0.2435, 0.3781]], "relaxed_in": "r²SCAN", "starting_structure": "a calculated one from the Alexandria database"}, "values": {"electron_frohlich_coupling": null, "electron_polaron_binding_meV": null, "electron_polaron_mass_m_e": null, "hole_frohlich_coupling": 0.152, "hole_polaron_binding_meV": 5.3, "hole_polaron_mass_m_e": 0.36, "mean_longitudinal_polar_phonon_meV": 35}, "ground_state": {"method": "r²SCAN", "program": "dft", "energy_above_hull_meV_per_atom": 1, "magnetic_order": "none"}, "notes_on_the_results": {"notes": ["ε∞ is 11.30 and ε₀ is 13.2, and 1/ε∞ − 1/ε₀, as a mean over directions, is 0.0126. The longitudinal polar modes that screen most lie between 26 and 49 meV.", "Electrons, at Γ: the conductivity mass is 0.085, and α uses ⟨√m⟩² = 0.082. Summed over the polar modes, α is 0.07, and with a mean phonon of 35 meV the length √(ħ/2mω) is 36.6 Å. The polaron is bound by 2.5 meV, and its mass is 0.086. None of these numbers for the electrons counts as a value, since in r²SCAN another valley at the zone-boundary point k = (0.5, 0.5, 0), or a flat stretch of the band, lies within 0.05 eV of their edge, and the model leaves that out.", "Holes, at Γ: the conductivity mass is 0.35, and α uses ⟨√m⟩² = 0.36. Summed over the polar modes, α is 0.15, and with a mean phonon of 35 meV the length √(ħ/2mω) is 17.5 Å. The polaron is bound by 5.3 meV, and its mass is 0.36. By direction and band, the masses run from about 0.076 to 0.84 or more, so one mass stands for them only roughly.", "Each band within 0.12 eV of an edge is calculated out to 0.4 Å⁻¹ from it, and interpolated smoothly between the calculated directions. The conductivity mass is from the carriers' mean squared speed in those bands, by Boltzmann's weights. Their kT is set to two fifths of the phonons' energy, so that a parabolic band's current would be carried at that energy.", "For the coupling and the range of masses, a band is taken as a parabola in each direction, which understates α and the polaron's mass where it flattens further out. Where it doesn't reach the phonons' energy, the parabola is fitted where it comes nearest to that, and is rough. In the coupling, a split-off band counts by its Boltzmann factor at 300 K, or is left out if it's over 0.04 eV away and flat in some direction. A polaron's mass is the conductivity mass times the factor that Feynman's whole solution gives for the ellipsoid that best fits its band.", "With so narrow a calculated gap, ε∞ and a light band's mass can be far off, and the polarons' values with them."]}, "run_times": {"this_property": ["r²SCAN DFPT Γ-point phonons, permittivity and Born charges with their ground state (8 atoms, 147 k-points, 256-point k-mesh for the field's response in a reduced basis): 11 min on 16 vCPUs (AMD EPYC).", "r²SCAN DFPT permittivity and Born charges with their ground state (8 atoms, 600 k-points, 1,920-point k-mesh for the field's response in a reduced basis): 16 min on 16 vCPUs (Intel Xeon).", "r²SCAN single point with band energies, 4 runs (8 atoms, 75 k-points): from 14 s (bands at 5 k-points) to 44 s (bands at 169 k-points) on 4 vCPUs (Intel Xeon), summing to 99 s.", "Together these used 7.3 vCPU-hours."]}}